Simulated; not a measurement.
{"material": "Ba5Pb3", "space_group": "I4/mcm (140)", "method": "Plane-wave PAW DFT in our DFT code, on a perfect, fully ordered crystal, which may really be disordered, or stable only at another pressure or temperature. The main method, r²SCAN, relaxed it at 0 K within its space group, and searched its primitive cell for a lower electronic or magnetic state. Its Fermi surface is in r²SCAN, PBEsol, LAK (the meta-GGA of Lebeda, Aschebrock and Kümmel), HSE06 and r²SCAN with spin–orbit coupling, all from that structure and any moments, with no further search. Spin–orbit coupling is left out unless it's named. The interpolated bands were cut into sheets at a row of energies, for a thermal mean at 295 K, and Chambers's formula was summed over the electrons' semiclassical orbits on them, without magnetic breakdown. Except in any section on phonons, the scattering isn't calculated. Every state is assumed to have either the same mean free path λ or the same relaxation time, whose size then cancels from the weak-field Hall coefficient.", "definitions": "The Hall tensor R is that of E = (R B) × J, and is negative for electrons. Its mean is a third of its trace. The Hall density is 1/|eR|, from that mean, and counts the carriers only for a single round pocket. ρλ is the resistivity times an equal path, and its mean is that of the mean conductivity. The Hall mobility is the size of the mean R over the mean resistivity, so in an anisotropic metal it mixes directions. It's left out where the anisotropy is extreme, or puts it above the mobility for every choice of axes. The ballistic conductance is per area of the named plane. x lies along a, y in the plane of a and b, and z at right angles to both.", "tests": "Our tests, as shares of a Hall tensor's largest component (or of 0.5e-10 m³/C, if that is more), for assumed scattering: in the main method, finer meshes and sheets moved about 4,000 metals' tensors at 0 K by a median 0.3%, about one in 100 by over 10%, and the worst by 56%. Our own sum over the triangles stands in for the orbits where the usual sheets failed, where ρλ differs over tenfold between directions, or where the tensors at 0 and 295 K lie very far apart. In PBEsol, VASP with BoltzTraP2 repeated 131 cells of up to 8 atoms within a median 2.5% for equal paths and 5% for equal times, though a tenth were over about 20% off, and the worst 73%. The finer settings moved the mean transverse magnetoresistance at 100 T nm by a median 0.3% of itself and up to 20%, where it's over 0.001%. HSE06's k-mesh is twice as coarse as the others', and neither it nor the phonons' meshes were tested.", "lab_check": "Our Hall coefficients missed their lab check, which was fixed beforehand for equal paths. In 15 nonmagnetic compounds at room temperature, two of them silicides and none an aluminide, the main method's differed from the measured ones by a median 59%, with one sign wrong, and 5 of 14 elements' signs were wrong too. For equal times the compounds' differed by 57%, with no sign wrong. With the phonons' own scattering they differed by 39%, with no sign wrong, in the 14 that gave a value. Most of the measurements are of films or were read off figures, and three doubtful ones were left out. Other studies of three of our worst misses, which we looked for only afterwards, differ from those used by up to tenfold and lie nearer to ours, so these figures may overstate our errors up to twofold.", "series": ["The Ba–Pb system: Hall coefficients"], "doubts": ["Some of these results are doubtful; see the notes after them."], "with_the_phonons'_scattering": "Its phonons weren't calculated, so its stability is unchecked too.", "Hall_coefficient_at_295_K_for_assumed_scattering_1e-10_m3_C": {"r²SCAN": {"equal_mean_free_paths": {"field along a": -102.0, "field along c": 161.0, "mean": -14.7}, "equal_relaxation_times": {"field along a": -107.0, "field along c": 148.0, "mean": -22.1}}, "PBEsol": {"equal_mean_free_paths": {"field along a": -66.5, "field along c": 66.9, "mean": -22.0}, "equal_relaxation_times": {"field along a": -57.5, "field along c": 78.3, "mean": -12.3}}, "LAK": {"equal_mean_free_paths": {"field along a": -78.0, "field along c": 78.6, "mean": -25.8}, "equal_relaxation_times": {"field along a": -72.3, "field along c": 96.1, "mean": -16.2}}, "HSE06": {"equal_mean_free_paths": {"field along a": -133.0, "field along c": 271.0, "mean": 1.77}, "equal_relaxation_times": {"field along a": -193.0, "field along c": 148.0, "mean": -79.2}}, "r²SCAN with spin–orbit coupling": {"equal_mean_free_paths": {"field along a": -76.3, "field along c": 72.6, "mean": -26.7}, "equal_relaxation_times": {"field along a": -75.9, "field along c": 86.1, "mean": -21.9}}}, "its_mean_for_equal_paths": {"sign": "The methods disagree on its sign.", "range_across_methods_1e-10_m3_C": 28.5, "as_percent_of_their_mean_size": 160.0, "equal_times_give_the_opposite_sign_in": ["HSE06"]}, "from_that_mean": {"PBEsol": {"sign": "as of electrons", "Hall_density_1e22_per_cm3": 0.283, "Hall_density_per_atom": 0.128, "Hall_mobility_for_each_nm_of_path_cm2_V_s": 2.12}, "LAK": {"sign": "as of electrons", "Hall_density_1e22_per_cm3": 0.242, "Hall_density_per_atom": 0.11, "Hall_mobility_for_each_nm_of_path_cm2_V_s": 2.21}, "r²SCAN with spin–orbit coupling": {"sign": "as of electrons", "Hall_density_1e22_per_cm3": 0.234, "Hall_density_per_atom": 0.106, "Hall_mobility_for_each_nm_of_path_cm2_V_s": 2.37}}, "by_band_in_r²SCAN_for_equal_paths": {"about": "The bands near the Fermi level, upwards in energy, but for those with next to no part. Two that a screw axis sticks together on a face of the zone count as one.", "bands": [{"percent_of_the_conductivity": 20.8, "part_of_the_mean_Hall_coefficient_1e-10_m3_C": 35.9}, {"percent_of_the_conductivity": 36.8, "part_of_the_mean_Hall_coefficient_1e-10_m3_C": 40.4}, {"percent_of_the_conductivity": 33.7, "part_of_the_mean_Hall_coefficient_1e-10_m3_C": -68.9}, {"percent_of_the_conductivity": 8.7, "part_of_the_mean_Hall_coefficient_1e-10_m3_C": -22.1}]}, "magnetoresistance": {"about": "The rise of the resistivity in a field, in % and to no finer than 0.001, for equal paths. It depends only on the field times the path. A mean is over fields and currents along x, y and z. These values have no lab check.", "transverse_mean": {"r²SCAN": {"100 T nm": 1.8, "1000 T nm": 95.0}, "PBEsol": {"100 T nm": 1.7, "1000 T nm": 73.0}, "LAK": {"100 T nm": 1.6, "1000 T nm": 83.0}, "HSE06": {"100 T nm": 2.1, "1000 T nm": 110.0}, "r²SCAN with spin–orbit coupling": {"100 T nm": 1.3, "1000 T nm": 76.0}}, "longitudinal_mean": {"r²SCAN": {"100 T nm": 0.15, "1000 T nm": 2.2}, "PBEsol": {"100 T nm": 0.31, "1000 T nm": 4.8}, "LAK": {"100 T nm": 0.19, "1000 T nm": 2.9}, "HSE06": {"100 T nm": 0.14, "1000 T nm": 1.9}, "r²SCAN with spin–orbit coupling": {"100 T nm": 0.12, "1000 T nm": 2.2}}, "in_r²SCAN_at_100_T_nm": {"field along x": {"current along x": 0.12, "current along y": 0.45, "current along z": 1.4}, "field along y": {"current along x": 0.45, "current along y": 0.12, "current along z": 1.4}, "field along z": {"current along x": 3.6, "current along y": 3.6, "current along z": 0.21}}}, "Fermi_surface": {"r²SCAN": {"rho_lambda_1e-16_ohm_m2": {"along a": 132.0, "along c": 297.0, "mean": 162.0}, "mean_speed_1e5_m_s": 2.92, "ballistic_conductance_1e15_S_m2": {"(001)": 0.0262, "(100)": 0.0506, "(110)": 0.0524, "(101)": 0.0485, "(111)": 0.0508}}, "PBEsol": {"rho_lambda_1e-16_ohm_m2": {"along a": 82.9, "along c": 211.0, "mean": 104.0}, "mean_speed_1e5_m_s": 3.16, "ballistic_conductance_1e15_S_m2": {"(001)": 0.0395, "(100)": 0.0803, "(110)": 0.0827, "(101)": 0.0764, "(111)": 0.0797}}, "LAK": {"rho_lambda_1e-16_ohm_m2": {"along a": 92.0, "along c": 252.0, "mean": 117.0}, "mean_speed_1e5_m_s": 3.0, "ballistic_conductance_1e15_S_m2": {"(001)": 0.033, "(100)": 0.0724, "(110)": 0.0742, "(101)": 0.068, "(111)": 0.0714}}, "HSE06": {"rho_lambda_1e-16_ohm_m2": {"along a": 179.0, "along c": 384.0, "mean": 217.0}, "mean_speed_1e5_m_s": 3.29, "ballistic_conductance_1e15_S_m2": {"(001)": 0.02, "(100)": 0.0374, "(110)": 0.039, "(101)": 0.0359, "(111)": 0.0379}}, "r²SCAN with spin–orbit coupling": {"rho_lambda_1e-16_ohm_m2": {"along a": 89.1, "along c": 240.0, "mean": 113.0}, "mean_speed_1e5_m_s": 2.68, "ballistic_conductance_1e15_S_m2": {"(001)": 0.0346, "(100)": 0.0747, "(110)": 0.0769, "(101)": 0.07, "(111)": 0.0741}}}, "at_0_K": {"Hall_coefficient_1e-10_m3_C": {"r²SCAN": {"equal_mean_free_paths": {"field along a": -119.0, "field along c": 210.0, "mean": -9.58}, "equal_relaxation_times": {"field along a": -120.0, "field along c": 177.0, "mean": -21.0}}, "PBEsol": {"equal_mean_free_paths": {"field along a": -71.2, "field along c": 68.9, "mean": -24.5}, "equal_relaxation_times": {"field along a": -60.7, "field along c": 84.0, "mean": -12.5}}, "LAK": {"equal_mean_free_paths": {"field along a": -84.8, "field along c": 83.9, "mean": -28.6}, "equal_relaxation_times": {"field along a": -78.4, "field along c": 105.0, "mean": -17.2}}, "HSE06": {"equal_mean_free_paths": {"field along a": -109.0, "field along c": 368.0, "mean": 50.0}, "equal_relaxation_times": {"field along a": -210.0, "field along c": 168.0, "mean": -84.0}}, "r²SCAN with spin–orbit coupling": {"equal_mean_free_paths": {"field along a": -81.5, "field along c": 77.8, "mean": -28.4}, "equal_relaxation_times": {"field along a": -81.7, "field along c": 93.0, "mean": -23.5}}}, "largest_change_of_a_component_with_finer_meshes_and_sheets_in_r²SCAN": {"equal_mean_free_paths": {"1e-10_m3_C": 0.68, "percent_of_the_largest_component": 0.3}, "equal_relaxation_times": {"1e-10_m3_C": 0.54, "percent_of_the_largest_component": 0.3}}}, "copper_calculated_likewise": {"Hall_coefficient_at_295_K_1e-10_m3_C": {"with_the_phonons'_scattering": {"r²SCAN": -0.399, "PBEsol": -0.389, "RPBE": -0.477}, "equal_mean_free_paths": {"r²SCAN": -0.357, "PBEsol": -0.358, "LAK": -0.35, "HSE06": -0.375}, "equal_relaxation_times": {"r²SCAN": -0.452, "PBEsol": -0.453, "LAK": -0.444, "HSE06": -0.472}}, "transverse_magnetoresistance_at_100_T_nm_percent": {"r²SCAN": 0.027, "PBEsol": 0.027, "LAK": 0.027, "HSE06": 0.028}}, "structure_in_r²SCAN": {"conventional_cell": {"lengths_A": [9.1439, 9.1439, 17.3504], "angles_deg": [90.0, 90.0, 90.0]}, "primitive_vectors_A": [[-4.572, 4.572, 8.6752], [4.572, -4.572, 8.6752], [4.572, 4.572, -8.6752]], "fractional_sites": [["Ba", 0.0, 0.0, 0.0], ["Ba", 0.5, 0.5, 0.0], ["Ba", 0.82, 0.32, 0.8568], ["Ba", 0.4632, 0.9632, 0.1432], ["Ba", 0.32, 0.4632, 0.5], ["Ba", 0.9632, 0.82, 0.5], ["Ba", 0.0368, 0.18, 0.5], ["Ba", 0.68, 0.5368, 0.5], ["Ba", 0.5368, 0.0368, 0.8568], ["Ba", 0.18, 0.68, 0.1432], ["Pb", 0.25, 0.25, 0.0], ["Pb", 0.75, 0.75, 0.0], ["Pb", 0.8811, 0.3811, 0.2622], ["Pb", 0.1189, 0.6189, 0.7378], ["Pb", 0.3811, 0.1189, 0.5], ["Pb", 0.6189, 0.8811, 0.5]]}, "notes_on_the_results": {"doubts": ["In r²SCAN the search found a spin-polarised state 0.2 meV an atom lower, with next to no net moment on any atom. It wasn't taken, so the values are those of the state without spin. r²SCAN tends to overstate metals' magnetism, so the real crystal may have no such state.", "In r²SCAN and HSE06 its Fermi surface is small, so a slight shift of its bands or slight doping could change these values greatly.", "In r²SCAN its bands' parts of the mean Hall coefficient for equal paths nearly cancel, so unequal scattering could change even its sign.", "In r²SCAN its ρλ differs 2.2-fold between directions, so a polycrystal's Hall coefficient can lie far from this mean."]}, "run_times": ["r²SCAN relaxation of the crystal, with a search for lower electronic states, in our DFT code (16 atoms): 1,634 s on 32 vCPUs (AMD EPYC).", "r²SCAN Fermi sheets at 295 K, with their orbits in a magnetic field, in our DFT code (16 atoms): 147 s on 16 vCPUs (AMD EPYC).", "r²SCAN Fermi sheets at 0 K, with their orbits in a magnetic field, in our DFT code, 2 runs (16 atoms): 71 to 275 s each on 16 vCPUs (Intel Xeon).", "PBEsol Fermi sheets at 295 K, with their orbits in a magnetic field, in our DFT code (16 atoms): 391 s on 16 vCPUs (Intel Xeon).", "PBEsol Fermi sheets at 0 K, with their orbits in a magnetic field, in our DFT code (16 atoms): 114 s on 16 vCPUs (AMD EPYC 9755).", "LAK Fermi sheets at 295 K, with their orbits in a magnetic field, in our DFT code (16 atoms): 253 s on 16 vCPUs (Intel Xeon).", "LAK Fermi sheets at 0 K, with their orbits in a magnetic field, in our DFT code (16 atoms): 221 s on 16 vCPUs (Intel Xeon).", "HSE06 Fermi sheets at 295 K, with their orbits in a magnetic field, in our DFT code (16 atoms): 184 s on 16 vCPUs (Intel Xeon).", "HSE06 Fermi sheets at 0 K, with their orbits in a magnetic field, in our DFT code (16 atoms): 103 s on 16 vCPUs (AMD EPYC).", "r²SCAN with spin–orbit coupling Fermi sheets at 295 K, with their orbits in a magnetic field, in our DFT code (16 atoms): 156 s on 16 vCPUs (AMD EPYC).", "r²SCAN with spin–orbit coupling Fermi sheets at 0 K, with their orbits in a magnetic field, in our DFT code (16 atoms): 605 s on 16 vCPUs (Intel Xeon)."]}